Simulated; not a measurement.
{"material": "amorphous Nb₀.₈Ta₀.₂O₂.₁₄N₀.₂₄ on Si", "family": "amorphous insulators on silicon, germanium and other cubic channels", "design": {"channel": "Si", "host": "Nb", "guest": "Ta", "share": 0.2, "nitrogen": 0.1}, "what": "one periodic stack of amorphous Nb₀.₈Ta₀.₂O₂.₁₄N₀.₂₄ and Si(001), with two interfaces", "formula": "Nb27Ta7N10O86Si88", "method": "A stack is periodic, with two abrupt interfaces on Si(001), and has no native oxide, interlayer, hydrogen or fixed charge. The insulator has just enough extra anions to take the electrons of the faces' cut bonds. The insulator was melted and quenched between the faces by the learned potential PET-MAD, with every mass set to 25 u, under restraints that keep the channel whole, its back bonds free of anions, the anions apart and the film unpolarised. Then r²SCAN relaxed it for up to about eight steps at one k-point, with the channel's inner planes held, and lined up the two sides by the potentials at their atoms. The insulator's edges are medians over 6 cells of the glass alone, which PET-MAD quenched and r²SCAN relaxed. They are from PBE0 with 1/ε∞ of exact exchange, in one snapshot of PET-MAD's zero-point and 300 K vibrations. The channel's edges are HSE06's at r²SCAN's lattice, with the valence edge raised as spin–orbit coupling raises r²SCAN's. The code is our DFT code, but for the channel's lattice and spin–orbit shift and the glass's ε∞, which are VASP's.", "check_against_measurements": {"summary": "This method failed its check, against internal photoemission from one group on 12 channels and photoemission from seven groups on silicon. Between channels, a change in the insulator's conduction edge over the channel's valence edge was 0.68 eV off (root mean square), where 0.5 was allowed and predicting no change gives 0.70. A change of insulator was 0.69 eV off for electrons, against 0.64, and 0.87 for holes, against 0.92. Without silica, both were about twice as far off as predicting no change. Against internal photoemission, the conduction edges of insulators other than silica lay 0.5 eV too low on silicon, on average, and 0.5 eV too high on germanium. Barriers for holes were 0.7 eV too high on average, and Al₂O₃'s and HfO₂'s on silicon 0.9 to 2.3 eV too high. Nine of the alloy channels weren't compared, SiGe among them. The channel's gap, which the barrier for electrons subtracts, is unchecked, as are the density, the permittivity and the bonds.", "properties": {}}, "caveats": ["The potential feels no long-range field, and it sets where the ions near the interface end up, and so the interface's dipole. Melting eight pairs again in r²SCAN moved their mean barriers by up to 0.7 eV, and the standard errors leave that out.", "A stack has a gap if r²SCAN gives it over 0.3 eV at its one k-point. The others are averaged in, and the mean is unsound if they are the majority.", "By our own rule, a cell is partly crystallised if its cations' strongest Bragg peak is over half a perfect crystal's. Glassy ones have 0.15 to 0.4 of it, and some lie between.", "The hybrid's gaps of these glasses can miss those of real films by about 2 eV either way. Silica's is 9.9 eV against a measured 8.9 (Afanas'ev and Stesmans, 2000)."], "this_stack": {"electron_barrier_ev": null, "hole_barrier_ev": null, "r2scan_gap_at_one_k_point_ev": 0.125}, "mean_of_all_stacks": {"electron_barrier_ev": null, "hole_barrier_ev": null, "percent_with_a_gap": 20.0}, "partly_crystallised": false, "strongest_bragg_peak_of_the_cations": 0.232, "mean_atom_of_the_channel_faces": {"bonds_to_insulator_anions": 2.125, "bonds_to_insulator_cations": 0.0, "bonds_along_the_face": 0.0, "share_with_under_four_bonds": 0.0}, "largest_force_left_ev_angstrom": 0.103, "quench_ps": 14.7, "structure_from_learned_potential": {"lattice_angstrom": [[10.88, 0.0, 0.0], [0.0, 10.88, 0.0], [0.0, 0.0, 35.61]], "sites_fractional": [["Si", 0.0322, 0.0211, 0.3937], ["Si", 0.2305, 0.2298, 0.3781], ["Si", 0.0077, 0.5028, 0.3703], ["Si", 0.2083, 0.6986, 0.3818], ["Si", 0.5319, 0.0035, 0.4005], ["Si", 0.8106, 0.3011, 0.3836], ["Si", 0.522, 0.5163, 0.3855], ["Si", 0.7293, 0.7191, 0.3796], ["Si", 0.1327, 0.3697, 0.3376], ["Si", 0.3847, 0.1146, 0.3472], ["Si", 0.12, 0.8724, 0.3486], ["Si", 0.3742, 0.6179, 0.3462], ["Si", 0.6342, 0.3748, 0.3475], ["Si", 0.8895, 0.1274, 0.3477], ["Si", 0.6217, 0.8804, 0.3477], ["Si", 0.8706, 0.6271, 0.3386], ["Si", 0.9978, 0.2465, 0.3041], ["Si", 0.2521, 0.9971, 0.3081], ["Si", 0.0006, 0.7568, 0.3053], ["Si", 0.2565, 0.5014, 0.304], ["Si", 0.5015, 0.2488, 0.3084], ["Si", 0.7521, 0.0051, 0.3088], ["Si", 0.4972, 0.7533, 0.3079], ["Si", 0.7455, 0.4963, 0.3043], ["Si", 0.125, 0.125, 0.2673], ["Si", 0.375, 0.375, 0.2673], ["Si", 0.125, 0.625, 0.2673], ["Si", 0.375, 0.875, 0.2673], ["Si", 0.625, 0.125, 0.2673], ["Si", 0.875, 0.375, 0.2673], ["Si", 0.625, 0.625, 0.2673], ["Si", 0.875, 0.875, 0.2673], ["Si", 0.0, 0.0, 0.2291], ["Si", 0.25, 0.25, 0.2291], ["Si", 0.0, 0.5, 0.2291], ["Si", 0.25, 0.75, 0.2291], ["Si", 0.5, 0.0, 0.2291], ["Si", 0.75, 0.25, 0.2291], ["Si", 0.5, 0.5, 0.2291], ["Si", 0.75, 0.75, 0.2291], ["Si", 0.125, 0.375, 0.1909], ["Si", 0.375, 0.125, 0.1909], ["Si", 0.125, 0.875, 0.1909], ["Si", 0.375, 0.625, 0.1909], ["Si", 0.625, 0.375, 0.1909], ["Si", 0.875, 0.125, 0.1909], ["Si", 0.625, 0.875, 0.1909], ["Si", 0.875, 0.625, 0.1909], ["Si", 0.0, 0.25, 0.1528], ["Si", 0.25, 0.0, 0.1528], ["Si", 0.0, 0.75, 0.1528], ["Si", 0.25, 0.5, 0.1528], ["Si", 0.5, 0.25, 0.1528], ["Si", 0.75, 0.0, 0.1528], ["Si", 0.5, 0.75, 0.1528], ["Si", 0.75, 0.5, 0.1528], ["Si", 0.125, 0.125, 0.1146], ["Si", 0.375, 0.375, 0.1146], ["Si", 0.125, 0.625, 0.1146], ["Si", 0.375, 0.875, 0.1146], ["Si", 0.625, 0.125, 0.1146], ["Si", 0.875, 0.375, 0.1146], ["Si", 0.625, 0.625, 0.1146], ["Si", 0.875, 0.875, 0.1146], ["Si", 0.0008, 0.9966, 0.0756], ["Si", 0.2488, 0.2479, 0.0767], ["Si", 0.0003, 0.4993, 0.0757], ["Si", 0.248, 0.7519, 0.0754], ["Si", 0.499, 0.9998, 0.0752], ["Si", 0.7527, 0.2464, 0.076], ["Si", 0.5038, 0.4969, 0.0789], ["Si", 0.7496, 0.7526, 0.0769], ["Si", 0.1194, 0.3662, 0.0381], ["Si", 0.3703, 0.1226, 0.0374], ["Si", 0.1214, 0.8718, 0.0349], ["Si", 0.3822, 0.6232, 0.0423], ["Si", 0.6227, 0.3709, 0.0403], ["Si", 0.8745, 0.12, 0.0371], ["Si", 0.6283, 0.8775, 0.0373], ["Si", 0.8741, 0.628, 0.0391], ["Si", 0.0168, 0.2195, 0.9979], ["Si", 0.2289, 0.0166, 0.9977], ["Si", 0.9658, 0.7727, 0.9975], ["Si", 0.2722, 0.479, 0.0083], ["Si", 0.4752, 0.2732, 0.002], ["Si", 0.7629, 0.9879, 0.9963], ["Si", 0.5312, 0.7186, 0.0042], ["Si", 0.7324, 0.5125, 0.0046], ["O", 0.7571, 0.4553, 0.7425], ["O", 0.2742, 0.606, 0.8644], ["O", 0.6757, 0.0686, 0.8756], ["O", 0.152, 0.8918, 0.5907], ["O", 0.6139, 0.346, 0.5821], ["O", 0.8271, 0.856, 0.4939], ["Nb", 0.7594, 0.391, 0.6895], ["O", 0.7737, 0.2808, 0.4281], ["N", 0.1951, 0.6742, 0.5428], ["O", 0.8908, 0.7438, 0.8523], ["Nb", 0.723, 0.7052, 0.8522], ["N", 0.8897, 0.3196, 0.6635], ["O", 0.297, 0.8855, 0.498], ["O", 0.6245, 0.6226, 0.3953], ["O", 0.7235, 0.3361, 0.9002], ["O", 0.5894, 0.5696, 0.8669], ["O", 0.266, 0.7376, 0.4239], ["O", 0.4801, 0.7745, 0.9646], ["O", 0.6843, 0.0784, 0.7916], ["Nb", 0.384, 0.4371, 0.78], ["O", 0.9932, 0.0738, 0.6288], ["O", 0.3769, 0.7768, 0.8123], ["O", 0.7193, 0.3138, 0.5052], ["O", 0.5165, 0.3592, 0.7558], ["Nb", 0.6051, 0.9978, 0.8321], ["O", 0.0899, 0.1574, 0.8227], ["N", 0.6316, 0.8262, 0.8284], ["Nb", 0.5895, 0.1211, 0.9215], ["O", 0.9436, 0.276, 0.8829], ["Nb", 0.2431, 0.836, 0.7889], ["O", 0.9801, 0.1423, 0.5155], ["Nb", 0.0182, 0.3036, 0.8388], ["O", 0.2154, 0.5288, 0.7925], ["O", 0.9469, 0.2599, 0.9602], ["Nb", 0.3358, 0.3325, 0.8763], ["O", 0.8946, 0.3111, 0.7984], ["O", 0.1493, 0.3719, 0.5497], ["O", 0.9773, 0.4924, 0.8321], ["O", 0.249, 0.7342, 0.929], ["O", 0.6512, 0.3081, 0.816], ["Nb", 0.5195, 0.4599, 0.6159], ["O", 0.5023, 0.1205, 0.7438], ["O", 0.7059, 0.0464, 0.9576], ["O", 0.964, 0.7851, 0.642], ["O", 0.9946, 0.5369, 0.7604], ["O", 0.1178, 0.1466, 0.3956], ["Ta", 0.3702, 0.3586, 0.4574], ["O", 0.2359, 0.2535, 0.4824], ["Nb", 0.2541, 0.0843, 0.8272], ["Nb", 0.2716, 0.8926, 0.4459], ["Nb", 0.6302, 0.2217, 0.7635], ["N", 0.7492, 0.0686, 0.4811], ["O", 0.2951, 0.4681, 0.7309], ["Nb", 0.1807, 0.8501, 0.5389], ["O", 0.7385, 0.7665, 0.9041], ["O", 0.0736, 0.6494, 0.8865], ["O", 0.3727, 0.3791, 0.9924], ["N", 0.259, 0.0073, 0.7708], ["Nb", 0.6064, 0.3761, 0.8618], ["O", 0.6172, 0.915, 0.4309], ["Nb", 0.8667, 0.0056, 0.5223], ["Nb", 0.1455, 0.5921, 0.7374], ["Ta", 0.14, 0.2138, 0.5235], ["Nb", 0.8543, 0.4753, 0.7844], ["O", 0.6308, 0.615, 0.9909], ["O", 0.5315, 0.2202, 0.9633], ["O", 0.3826, 0.4889, 0.5766], ["Nb", 0.1158, 0.5943, 0.8346], ["O", 0.1256, 0.957, 0.4326], ["O", 0.103, 0.5954, 0.3938], ["O", 0.2713, 0.1697, 0.8742], ["Nb", 0.7826, 0.9099, 0.4456], ["Ta", 0.2467, 0.3899, 0.679], ["Ta", 0.6656, 0.2052, 0.461], ["O", 0.3241, 0.4836, 0.4934], ["Nb", 0.9922, 0.9254, 0.6103], ["O", 0.2461, 0.7352, 0.7445], ["N", 0.5005, 0.2634, 0.8882], ["O", 0.2068, 0.9293, 0.8392], ["O", 0.7488, 0.1112, 0.5541], ["O", 0.8304, 0.5609, 0.6806], ["O", 0.9075, 0.9991, 0.4209], ["O", 0.5829, 0.1349, 0.4171], ["O", 0.8983, 0.3165, 0.5769], ["N", 0.3152, 0.2504, 0.7902], ["O", 0.4682, 0.466, 0.4262], ["O", 0.0293, 0.7093, 0.7128], ["Nb", 0.7439, 0.2783, 0.5551], ["O", 0.2882, 0.9556, 0.9608], ["O", 0.7975, 0.4439, 0.97], ["O", 0.4962, 0.2629, 0.4758], ["O", 0.2096, 0.5622, 0.9759], ["O", 0.7255, 0.2372, 0.7219], ["O", 0.8746, 0.9267, 0.5715], ["O", 0.6241, 0.3947, 0.6587], ["O", 0.445, 0.7651, 0.8839], ["O", 0.039, 0.9021, 0.5189], ["O", 0.3831, 0.4427, 0.653], ["O", 0.2609, 0.2366, 0.7059], ["O", 0.8068, 0.7632, 0.417], ["O", 0.4755, 0.0039, 0.9174], ["Nb", 0.9031, 0.7012, 0.9079], ["O", 0.3969, 0.9752, 0.4218], ["Nb", 0.3306, 0.1512, 0.7484], ["N", 0.8467, 0.5486, 0.9023], ["O", 0.4689, 0.5833, 0.791], ["O", 0.4419, 0.0413, 0.8297], ["O", 0.2917, 0.3053, 0.4134], ["O", 0.1013, 0.7386, 0.8067], ["Nb", 0.9789, 0.6309, 0.6685], ["Nb", 0.2595, 0.5135, 0.542], ["Nb", 0.434, 0.6323, 0.8436], ["O", 0.9958, 0.5181, 0.6221], ["O", 0.9923, 0.7116, 0.9566], ["O", 0.9148, 0.4084, 0.3926], ["O", 0.5806, 0.6029, 0.6147], ["O", 0.0518, 0.4549, 0.9292], ["N", 0.1246, 0.5205, 0.6866], ["N", 0.4216, 0.4314, 0.8395], ["Nb", 0.3806, 0.8388, 0.9277], ["O", 0.8656, 0.8812, 0.9868], ["O", 0.1259, 0.1211, 0.9871], ["O", 0.2163, 0.0899, 0.5455], ["O", 0.7527, 0.5721, 0.814], ["Ta", 0.9905, 0.3491, 0.6226], ["Ta", 0.1857, 0.5627, 0.9231], ["Ta", 0.883, 0.3875, 0.9257], ["O", 0.1553, 0.3165, 0.6384], ["O", 0.3094, 0.439, 0.9174], ["O", 0.1655, 0.3896, 0.8545]]}, "structure_after_r2scan": {"lattice_angstrom": [[10.88, 0.0, 0.0], [0.0, 10.88, 0.0], [0.0, 0.0, 35.61]], "sites_fractional": [["Si", 0.0316, 0.0173, 0.3907], ["Si", 0.228, 0.2274, 0.3763], ["Si", 0.0077, 0.499, 0.3685], ["Si", 0.2086, 0.6947, 0.3811], ["Si", 0.5286, 0.0016, 0.3958], ["Si", 0.8091, 0.2991, 0.3812], ["Si", 0.5236, 0.5144, 0.3836], ["Si", 0.7315, 0.7154, 0.3786], ["Si", 0.1333, 0.3677, 0.3364], ["Si", 0.3864, 0.113, 0.3478], ["Si", 0.121, 0.8683, 0.3481], ["Si", 0.3747, 0.6164, 0.3456], ["Si", 0.634, 0.3724, 0.3463], ["Si", 0.889, 0.1252, 0.3472], ["Si", 0.6251, 0.877, 0.3469], ["Si", 0.8716, 0.6247, 0.3376], ["Si", 0.9967, 0.2453, 0.3035], ["Si", 0.2523, 0.9963, 0.3082], ["Si", 0.0007, 0.7557, 0.3048], ["Si", 0.2563, 0.5011, 0.3034], ["Si", 0.5, 0.2474, 0.3078], ["Si", 0.7525, 0.0042, 0.308], ["Si", 0.4978, 0.7524, 0.3074], ["Si", 0.745, 0.4957, 0.3036], ["Si", 0.125, 0.125, 0.2673], ["Si", 0.375, 0.375, 0.2673], ["Si", 0.125, 0.625, 0.2673], ["Si", 0.375, 0.875, 0.2673], ["Si", 0.625, 0.125, 0.2673], ["Si", 0.875, 0.375, 0.2673], ["Si", 0.625, 0.625, 0.2673], ["Si", 0.875, 0.875, 0.2673], ["Si", 0.0, 0.0, 0.2291], ["Si", 0.25, 0.25, 0.2291], ["Si", 0.0, 0.5, 0.2291], ["Si", 0.25, 0.75, 0.2291], ["Si", 0.5, 0.0, 0.2291], ["Si", 0.75, 0.25, 0.2291], ["Si", 0.5, 0.5, 0.2291], ["Si", 0.75, 0.75, 0.2291], ["Si", 0.125, 0.375, 0.1909], ["Si", 0.375, 0.125, 0.1909], ["Si", 0.125, 0.875, 0.1909], ["Si", 0.375, 0.625, 0.1909], ["Si", 0.625, 0.375, 0.1909], ["Si", 0.875, 0.125, 0.1909], ["Si", 0.625, 0.875, 0.1909], ["Si", 0.875, 0.625, 0.1909], ["Si", 0.0, 0.25, 0.1528], ["Si", 0.25, 0.0, 0.1528], ["Si", 0.0, 0.75, 0.1528], ["Si", 0.25, 0.5, 0.1528], ["Si", 0.5, 0.25, 0.1528], ["Si", 0.75, 0.0, 0.1528], ["Si", 0.5, 0.75, 0.1528], ["Si", 0.75, 0.5, 0.1528], ["Si", 0.125, 0.125, 0.1146], ["Si", 0.375, 0.375, 0.1146], ["Si", 0.125, 0.625, 0.1146], ["Si", 0.375, 0.875, 0.1146], ["Si", 0.625, 0.125, 0.1146], ["Si", 0.875, 0.375, 0.1146], ["Si", 0.625, 0.625, 0.1146], ["Si", 0.875, 0.875, 0.1146], ["Si", 0.9981, 0.9997, 0.0755], ["Si", 0.2484, 0.2479, 0.077], ["Si", 0.998, 0.5018, 0.0753], ["Si", 0.2466, 0.7546, 0.0756], ["Si", 0.4991, 0.0014, 0.0747], ["Si", 0.7509, 0.2472, 0.0755], ["Si", 0.5026, 0.4997, 0.0794], ["Si", 0.7516, 0.7519, 0.0758], ["Si", 0.1182, 0.3671, 0.0391], ["Si", 0.3708, 0.1269, 0.0366], ["Si", 0.1209, 0.8778, 0.0348], ["Si", 0.3841, 0.6293, 0.0428], ["Si", 0.6203, 0.3748, 0.0405], ["Si", 0.8731, 0.1217, 0.0355], ["Si", 0.6304, 0.8802, 0.0364], ["Si", 0.875, 0.6287, 0.0357], ["Si", 0.0159, 0.2261, 0.9978], ["Si", 0.2253, 0.026, 0.9978], ["Si", 0.9715, 0.7789, 0.9963], ["Si", 0.2724, 0.4821, 0.0119], ["Si", 0.4708, 0.283, 0.0022], ["Si", 0.7649, 0.9868, 0.994], ["Si", 0.5307, 0.7245, 0.0035], ["Si", 0.724, 0.5153, 0.0034], ["O", 0.7378, 0.4254, 0.7447], ["O", 0.2637, 0.6682, 0.8471], ["O", 0.6717, 0.1048, 0.8736], ["O", 0.1381, 0.8858, 0.5894], ["O", 0.6054, 0.3602, 0.579], ["O", 0.8219, 0.8588, 0.4936], ["Nb", 0.7459, 0.3982, 0.6858], ["O", 0.7703, 0.2796, 0.4257], ["N", 0.1861, 0.6736, 0.539], ["O", 0.9211, 0.7413, 0.849], ["Nb", 0.7349, 0.7379, 0.8447], ["N", 0.8719, 0.3313, 0.6573], ["O", 0.2933, 0.8846, 0.4971], ["O", 0.6258, 0.6199, 0.3943], ["O", 0.738, 0.3961, 0.8901], ["O", 0.5956, 0.6143, 0.8568], ["O", 0.2649, 0.7295, 0.4237], ["O", 0.4855, 0.7894, 0.9636], ["O", 0.6796, 0.1331, 0.7887], ["Nb", 0.3581, 0.4654, 0.7808], ["O", 0.9919, 0.0749, 0.6279], ["O", 0.3999, 0.8208, 0.8031], ["O", 0.7138, 0.3184, 0.5023], ["O", 0.4868, 0.3829, 0.7531], ["Nb", 0.6121, 0.0388, 0.8278], ["O", 0.0892, 0.1734, 0.8254], ["N", 0.6561, 0.8672, 0.8218], ["Nb", 0.5898, 0.1381, 0.9218], ["O", 0.9427, 0.2913, 0.8856], ["Nb", 0.2466, 0.8665, 0.7854], ["O", 0.9775, 0.142, 0.5133], ["Nb", 0.0195, 0.3224, 0.8414], ["O", 0.1874, 0.5452, 0.7902], ["O", 0.943, 0.2741, 0.961], ["Nb", 0.3388, 0.3701, 0.8777], ["O", 0.8975, 0.3201, 0.8013], ["O", 0.1441, 0.3694, 0.5474], ["O", 0.9759, 0.5084, 0.8303], ["O", 0.2624, 0.7449, 0.9277], ["O", 0.6479, 0.3626, 0.8115], ["Nb", 0.5091, 0.4755, 0.6114], ["O", 0.4934, 0.1504, 0.7421], ["O", 0.7033, 0.0525, 0.9561], ["O", 0.943, 0.7987, 0.6448], ["O", 0.9767, 0.5306, 0.755], ["O", 0.1157, 0.1443, 0.3935], ["Ta", 0.3664, 0.3574, 0.4551], ["O", 0.2356, 0.2481, 0.4817], ["Nb", 0.2577, 0.1187, 0.8258], ["Nb", 0.2729, 0.8866, 0.4446], ["Nb", 0.6213, 0.2683, 0.7576], ["N", 0.7457, 0.0707, 0.4788], ["O", 0.2771, 0.4902, 0.7297], ["Nb", 0.1744, 0.8531, 0.5375], ["O", 0.7562, 0.8065, 0.8937], ["O", 0.0807, 0.6641, 0.8885], ["O", 0.3673, 0.387, 0.9903], ["N", 0.2569, 0.0277, 0.7643], ["Nb", 0.6041, 0.4188, 0.8586], ["O", 0.623, 0.9142, 0.427], ["Nb", 0.8581, 0.0108, 0.5202], ["Nb", 0.1345, 0.6185, 0.7384], ["Ta", 0.1382, 0.2094, 0.5222], ["Nb", 0.8489, 0.4782, 0.7834], ["O", 0.6252, 0.6188, 0.9884], ["O", 0.5296, 0.2337, 0.9627], ["O", 0.3741, 0.4945, 0.5725], ["Nb", 0.0867, 0.643, 0.8336], ["O", 0.1304, 0.9535, 0.4295], ["O", 0.1023, 0.5917, 0.3921], ["O", 0.2875, 0.1964, 0.8712], ["Nb", 0.7836, 0.9054, 0.4437], ["Ta", 0.2366, 0.4186, 0.6772], ["Ta", 0.6601, 0.2055, 0.4578], ["O", 0.3156, 0.4844, 0.4898], ["Nb", 0.9819, 0.9278, 0.6098], ["O", 0.2423, 0.7534, 0.742], ["N", 0.5061, 0.3043, 0.8886], ["O", 0.2147, 0.9518, 0.8336], ["O", 0.744, 0.1239, 0.5521], ["O", 0.8157, 0.5689, 0.6863], ["O", 0.9096, 0.9949, 0.4192], ["O", 0.5808, 0.1309, 0.415], ["O", 0.8917, 0.3401, 0.5724], ["N", 0.3031, 0.2674, 0.7897], ["O", 0.4688, 0.4604, 0.4239], ["O", 0.0064, 0.7281, 0.7171], ["Nb", 0.7367, 0.2905, 0.5523], ["O", 0.2872, 0.9672, 0.96], ["O", 0.7717, 0.4377, 0.9674], ["O", 0.4922, 0.261, 0.4737], ["O", 0.2, 0.5781, 0.9839], ["O", 0.6909, 0.2436, 0.7105], ["O", 0.8687, 0.9352, 0.5698], ["O", 0.6143, 0.419, 0.6545], ["O", 0.4439, 0.8004, 0.88], ["O", 0.0363, 0.9011, 0.5159], ["O", 0.371, 0.4666, 0.6498], ["O", 0.2563, 0.2633, 0.7023], ["O", 0.8098, 0.7575, 0.4161], ["O", 0.474, 0.0249, 0.916], ["Nb", 0.9126, 0.731, 0.9077], ["O", 0.3999, 0.9613, 0.4193], ["Nb", 0.3251, 0.1777, 0.7451], ["N", 0.8551, 0.5839, 0.9132], ["O", 0.4466, 0.6072, 0.7857], ["O", 0.4485, 0.0686, 0.826], ["O", 0.2841, 0.3052, 0.4121], ["O", 0.0903, 0.7657, 0.7968], ["Nb", 0.9595, 0.6498, 0.6725], ["Nb", 0.2493, 0.5143, 0.5382], ["Nb", 0.4294, 0.6853, 0.8384], ["O", 0.9686, 0.547, 0.6222], ["O", 0.0225, 0.7271, 0.9553], ["O", 0.9142, 0.4049, 0.3906], ["O", 0.5692, 0.6184, 0.6075], ["O", 0.0465, 0.4671, 0.9326], ["N", 0.1138, 0.5536, 0.6852], ["N", 0.4116, 0.4698, 0.8401], ["Nb", 0.3844, 0.8594, 0.9284], ["O", 0.8655, 0.879, 0.9802], ["O", 0.1229, 0.128, 0.9843], ["O", 0.2101, 0.083, 0.5447], ["O", 0.7696, 0.6119, 0.8053], ["Ta", 0.9763, 0.3807, 0.6188], ["Ta", 0.1704, 0.5891, 0.9325], ["Ta", 0.882, 0.4036, 0.9269], ["O", 0.1393, 0.3514, 0.6368], ["O", 0.3006, 0.4878, 0.9162], ["O", 0.1657, 0.4024, 0.8567]]}, "definitions": "The barrier for holes is the channel's valence edge less the insulator's, and that for electrons is the insulator's conduction edge less the channel's. By our own rule, the glass's valence edge passes over one filled level for every 20 anions, which in oxides usually puts it 0.2 to 0.7 eV under the highest, and with nitrogen can put it further. Its conduction edge passes over up to as many empty levels that are spread over fewer than ten atoms.", "notes_on_the_results": {"why_null": "Most of this design's stacks have no gap, so charge can cross their interfaces and pin the line-up. The mean barriers are left null, as are those of each stack with no gap."}, "run_times": ["r²SCAN and HSE06 on the channel's crystal in our DFT code (8 atoms): 26 s on 16 vCPUs (Intel Xeon).", "melt, quench and vibrations of the glass with PET-MAD, 6 runs (101 atoms): 965 to 2,262 s each on 4 vCPUs (AMD EPYC, Intel Xeon).", "r²SCAN relaxation of the glass in our DFT code, 6 runs (101 atoms): 347 to 803 s each on 16 vCPUs (AMD EPYC, Intel Xeon).", "levels of the glass in our DFT code, once with HSE06 and twice with dielectric-dependent PBE0, 6 runs (101 atoms): 312 to 714 s each on 16 vCPUs (AMD EPYC, Intel Xeon).", "melt and quench of the insulator on the channel with PET-MAD, 10 runs (218 atoms): 472 to 1,158 s each on 16 vCPUs (AMD EPYC, Intel Xeon).", "r²SCAN relaxation of the stack in our DFT code, 10 runs (218 atoms): 178 to 556 s each on 16 vCPUs (AMD EPYC, Intel Xeon)."]}